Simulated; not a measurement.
{"formula": "VMo2S4", "space_group": "C2/m", "property": "infrared spectrum", "method": {"name": "r²SCAN+U (U = 2.7 eV on Mo and 1 eV on V), from the harmonic vibrations at Γ and the Born charges, with those charges from Berry phases, and with the electronic permittivity in HSE06", "program": "dft", "known_error": "In our tests of r²SCAN on 200 measured infrared and Raman lines of 41 crystals, half of the frequencies were within 1.6% and nine in ten within 7%, soft ones worst, but no intensity was compared with a measurement; none of those tests was on a magnet or was in r²SCAN+U."}, "notes": ["By symmetry, the optical modes are 21Ag, seen in Raman spectra alone; and 18Au, seen in infrared spectra alone.", "Only a few kinds of bond are examined in naming a mode's motion, so it may also stretch others.", "The lines are at their harmonic, transverse frequencies. Stability away from Γ wasn't calculated. Intensities are areas, averaged over directions and for a mole of the formula as it's written. A relative one has the largest as 100, and is null where symmetry forbids the line. Only the main shares of the kinetic energy are given.", "The remaining notes are on the crystal's structure and ground state.", "r²SCAN can choose the wrong magnetic order, or give one to a crystal that really has none."], "caution": "The crystal's structure or ground state is in some doubt; see the notes after the results.", "values": {"infrared_active_lines": 18, "strongest_line_cm-1": 324, "its_intensity_km_per_mol": 291, "total_intensity_km_per_mol": 1328, "highest_polar_longitudinal_frequency_cm-1": 386, "lines": [{"frequency_cm-1": 74, "symmetry": "Ag", "relative_intensity": null, "raman_active": true, "kinetic_energy": "Mo 78%, S 19%"}, {"frequency_cm-1": 98, "symmetry": "Au", "relative_intensity": 0, "raman_active": false, "kinetic_energy": "Mo 79%, S 21%"}, {"frequency_cm-1": 106, "symmetry": "Ag", "relative_intensity": null, "raman_active": true, "kinetic_energy": "Mo 79%, S 21%"}, {"frequency_cm-1": 114, "symmetry": "Ag", "relative_intensity": null, "raman_active": true, "kinetic_energy": "Mo 51%, S 31%, V 18%"}, {"frequency_cm-1": 132, "symmetry": "Ag", "relative_intensity": null, "raman_active": true, "kinetic_energy": "Mo 81%"}, {"frequency_cm-1": 140, "symmetry": "Ag", "relative_intensity": null, "raman_active": true, "kinetic_energy": "Mo 80%, S 17%"}, {"frequency_cm-1": 145, "symmetry": "Au", "relative_intensity": 0, "raman_active": false, "kinetic_energy": "Mo 80%, S 20%"}, {"frequency_cm-1": 152, "symmetry": "Ag", "relative_intensity": null, "raman_active": true, "kinetic_energy": "Mo 76%, S 22%"}, {"frequency_cm-1": 153, "symmetry": "Au", "relative_intensity": 0, "raman_active": false, "kinetic_energy": "Mo 84%, S 15%"}, {"frequency_cm-1": 166, "symmetry": "Au", "relative_intensity": 6, "raman_active": false, "kinetic_energy": "V 62%, Mo 22%, S 16%"}, {"frequency_cm-1": 175, "symmetry": "Ag", "relative_intensity": null, "raman_active": true, "kinetic_energy": "V 76%, S 19%"}, {"frequency_cm-1": 181, "symmetry": "Au", "relative_intensity": 7, "raman_active": false, "kinetic_energy": "V 63%, S 19%, Mo 18%"}, {"frequency_cm-1": 182, "symmetry": "Ag", "relative_intensity": null, "raman_active": true, "kinetic_energy": "V 80%"}, {"frequency_cm-1": 206, "symmetry": "Ag", "relative_intensity": null, "raman_active": true, "kinetic_energy": "V 66%, Mo 30%"}, {"frequency_cm-1": 207, "symmetry": "Au", "relative_intensity": 20, "raman_active": false, "kinetic_energy": "V 66%, Mo 22%"}, {"frequency_cm-1": 253, "symmetry": "Au", "relative_intensity": 55, "raman_active": false, "kinetic_energy": "S 81%", "motion": "stretches Mo–S and V–S"}, {"frequency_cm-1": 258, "symmetry": "Au", "relative_intensity": 24, "raman_active": false, "kinetic_energy": "S 86%", "motion": "stretches Mo–S"}, {"frequency_cm-1": 260, "symmetry": "Ag", "relative_intensity": null, "raman_active": true, "kinetic_energy": "S 82%", "motion": "stretches Mo–S"}, {"frequency_cm-1": 270, "symmetry": "Ag", "relative_intensity": null, "raman_active": true, "kinetic_energy": "S 90%", "motion": "stretches Mo–S"}, {"frequency_cm-1": 274, "symmetry": "Ag", "relative_intensity": null, "raman_active": true, "kinetic_energy": "S 95%", "motion": "stretches Mo–S"}, {"frequency_cm-1": 280, "symmetry": "Au", "relative_intensity": 26, "raman_active": false, "kinetic_energy": "S 83%", "motion": "stretches Mo–S and V–S"}, {"frequency_cm-1": 286, "symmetry": "Au", "relative_intensity": 30, "raman_active": false, "kinetic_energy": "S 82%", "motion": "stretches V–S and Mo–S"}, {"frequency_cm-1": 292, "symmetry": "Ag", "relative_intensity": null, "raman_active": true, "kinetic_energy": "S 85%", "motion": "stretches Mo–S and V–S"}, {"frequency_cm-1": 298, "symmetry": "Ag", "relative_intensity": null, "raman_active": true, "kinetic_energy": "S 78%", "motion": "stretches Mo–S"}, {"frequency_cm-1": 303, "symmetry": "Au", "relative_intensity": 3, "raman_active": false, "kinetic_energy": "S 86%", "motion": "stretches Mo–S"}, {"frequency_cm-1": 305, "symmetry": "Ag", "relative_intensity": null, "raman_active": true, "kinetic_energy": "S 82%, Mo 16%", "motion": "stretches Mo–S"}, {"frequency_cm-1": 309, "symmetry": "Ag", "relative_intensity": null, "raman_active": true, "kinetic_energy": "S 83%", "motion": "stretches Mo–S"}, {"frequency_cm-1": 311, "symmetry": "Au", "relative_intensity": 44, "raman_active": false, "kinetic_energy": "S 80%, Mo 16%", "motion": "stretches Mo–S"}, {"frequency_cm-1": 321, "symmetry": "Ag", "relative_intensity": null, "raman_active": true, "kinetic_energy": "S 94%", "motion": "stretches Mo–S"}, {"frequency_cm-1": 324, "symmetry": "Ag", "relative_intensity": null, "raman_active": true, "kinetic_energy": "S 86%", "motion": "stretches Mo–S"}, {"frequency_cm-1": 324, "symmetry": "Au", "relative_intensity": 100, "raman_active": false, "kinetic_energy": "S 70%, Mo 23%", "motion": "stretches Mo–S"}, {"frequency_cm-1": 324, "symmetry": "Au", "relative_intensity": 5, "raman_active": false, "kinetic_energy": "S 92%", "motion": "stretches Mo–S"}, {"frequency_cm-1": 329, "symmetry": "Au", "relative_intensity": 9, "raman_active": false, "kinetic_energy": "S 87%", "motion": "stretches Mo–S"}, {"frequency_cm-1": 333, "symmetry": "Ag", "relative_intensity": null, "raman_active": true, "kinetic_energy": "S 93%", "motion": "stretches Mo–S and V–S"}, {"frequency_cm-1": 336, "symmetry": "Au", "relative_intensity": 59, "raman_active": false, "kinetic_energy": "S 81%", "motion": "stretches Mo–S"}, {"frequency_cm-1": 345, "symmetry": "Au", "relative_intensity": 8, "raman_active": false, "kinetic_energy": "S 88%", "motion": "stretches Mo–S"}, {"frequency_cm-1": 348, "symmetry": "Ag", "relative_intensity": null, "raman_active": true, "kinetic_energy": "S 82%", "motion": "stretches Mo–S and V–S"}, {"frequency_cm-1": 363, "symmetry": "Ag", "relative_intensity": null, "raman_active": true, "kinetic_energy": "S 92%", "motion": "stretches Mo–S"}, {"frequency_cm-1": 375, "symmetry": "Au", "relative_intensity": 60, "raman_active": false, "kinetic_energy": "S 77%, Mo 18%", "motion": "stretches Mo–S"}]}, "structure": {"cell": {"a": 13.027, "b": 3.256, "c": 5.961, "beta": 113.74}, "sites": [["V", "2a", 0, 0, 0], ["Mo", "4i", 0.2571, 0, 0.3153], ["S", "4i", 0.1087, 0, 0.4484], ["S", "4i", 0.3616, 0, 0.0229]], "relaxed_in": "r²SCAN", "starting_structure": "a measured one from the Crystallography Open Database"}, "ground_state": {"method": "r²SCAN", "program": "dft", "energy_above_hull_meV_per_atom": 21, "magnetic_order": "antiferromagnetic"}, "notes_on_the_results": {"notes": ["In r²SCAN the gap is under 0.3 eV, so the crystal was relaxed again in r²SCAN+U, with a U of 2.7 eV on Mo and 1 eV on V. These results are for that crystal, and the structure that is given is the one from which it began. The new cell is 10.1% larger, with the space group P-1, and its gap on the k-mesh is 1.49 eV. Any axes, sites and symmetries in these results are that group's. In our tests HSE06's electronic permittivity was 5% below the measured one in MnO, and 7 to 25% below PBEsol+U's in four oxides.", "The Born charges, as means over directions and each element's atoms, are 1.36 for V, 2.30 for Mo and −1.49 for S. A line's dipole needn't follow from the mean Born charges, since their principal values run from 0.59 to 2.29 for V, from 1.63 to 2.75 for Mo and from −2.01 to −0.87 for S.", "In r²SCAN+U the crystal relaxed again into space group P-1, with a volume 10% larger than the given structure's. So the given structure's own values may differ.", "The remaining notes are on the crystal's structure and ground state.", "In its magnetic order, a distortion strains the crystal by up to 0.2%, which is averaged out in the structure that is given.", "Calculated moments can open a gap as narrow as this crystal's in one that is really a metal, as r²SCAN's do in TaSe₂, though a real gap may also be wider."]}, "run_times": {"this_property": ["r²SCAN+U single point, 3 runs (14 atoms, 48 k-points, spin-polarised): 5 to 18 s each on 16 vCPUs (AMD EPYC), summing to 39 s.", "r²SCAN+U single point, 2 runs (14 atoms, 3×3×3 k-mesh, spin-polarised, light settings): 18 to 23 s each on 4 vCPUs (AMD EPYC).", "r²SCAN+U search for the lowest filling of the orbitals, 3 runs (14 atoms, 12 k-points, spin-polarised, light settings): 24 s to 2.1 min each on 4 vCPUs (AMD EPYC), summing to 3.3 min.", "r²SCAN+U relaxation, 4 runs (14 atoms, spin-polarised): from 47 s (48 k-points, 9 steps) to 1.8 min (80 k-points, 14 steps) on 16 vCPUs (AMD EPYC), summing to 4.4 min.", "r²SCAN+U single point with band energies, 3 runs (14 atoms, 180 k-points, spin-polarised): from 34 s (bands at 51 k-points) to 66 s (bands at 144 k-points) on 16 vCPUs (AMD EPYC), summing to 2.2 min.", "r²SCAN+U finite-difference Γ-point phonons with their ground state (14 atoms, 64 k-points, spin-polarised): 40 min on 16 vCPUs (AMD EPYC).", "r²SCAN+U single point with Berry-phase polarisation, 43 runs (14 atoms, 5×5×5 k-mesh, spin-polarised): 92 s to 3.4 min each on 16 vCPUs, summing to 93 min.", "HSE06 single point (14 atoms, 18 k-points, spin-polarised): 3.6 min on 16 vCPUs (AMD EPYC).", "HSE06 DFPT permittivity and Born charges with their ground state (14 atoms, 18 k-points, 144-point k-mesh for the field's response in a reduced basis, 2×2×2 k-mesh for the exact exchange in that response, spin-polarised): 96 min on 32 vCPUs (AMD EPYC).", "Together these used 90 vCPU-hours."]}}